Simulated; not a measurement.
{"formula": "C16H11N5S2", "space_group": "P-1", "property": "spin–orbit splittings at the band edges", "method": {"name": "r²SCAN with spin–orbit coupling", "program": "dft", "known_error": "In our tests on 11 semiconductors with no atom heavier than tellurium, r²SCAN's split-off energies were typically 5% under the measured ones (in Carrier and Wei, arXiv:cond-mat/0403409), while its gaps are usually too narrow, and its spin splittings have had only one test against measurement (Sakano et al., arXiv:1205.3005)."}, "notes": ["The bands, and so the gap, were made self-consistent with spin–orbit coupling, with no atom moved.", "The crystal has an inversion, which with time reversal keeps every level twofold, so no band's spins are split.", "Coordinates of k are in the reciprocal axes of the conventional cell.", "The remaining notes are on the crystal's structure and ground state.", "In a crystal of molecules, the gap in r²SCAN+rVV10 was typically 35 to 45% narrower than by G₀W₀ in our tests."], "structure": {"cell": {"a": 8.628, "b": 8.414, "c": 10.325, "alpha": 78.76, "beta": 75.09, "gamma": 86.39}, "sites": [["C", "2i", -0.0055, 0.2078, 0.0656], ["C", "2i", 0.0155, 0.2616, 0.8307], ["C", "2i", 0.091, 0.3076, 0.5816], ["C", "2i", 0.0973, 0.8513, 0.6759], ["C", "2i", 0.1071, 0.7636, 0.8027], ["C", "2i", 0.1953, 0.8151, 0.554], ["C", "2i", 0.1987, 0.2214, 0.645], ["C", "2i", 0.2264, 0.6418, 0.8033], ["C", "2i", 0.2429, 0.1069, 0.1396], ["C", "2i", 0.2561, 0.2247, 0.2143], ["C", "2i", 0.3047, 0.6876, 0.554], ["C", "2i", 0.3204, 0.6015, 0.6805], ["C", "2i", 0.3451, 0.9717, 0.1404], ["C", "2i", 0.3689, 0.2053, 0.2907], ["C", "2i", 0.4598, 0.9549, 0.2153], ["C", "2i", 0.4719, 0.0712, 0.291], ["H", "2i", 0.0123, 0.9511, 0.671], ["H", "2i", 0.0987, 0.3397, 0.4739], ["H", "2i", 0.1847, 0.8884, 0.4579], ["H", "2i", 0.1848, 0.1055, 0.9573], ["H", "2i", 0.1798, 0.3317, 0.2115], ["H", "2i", 0.3122, 0.1747, 0.5923], ["H", "2i", 0.3355, 0.8808, 0.0813], ["H", "2i", 0.3792, 0.655, 0.4608], ["H", "2i", 0.3784, 0.2983, 0.3475], ["H", "2i", 0.4382, 0.9409, 0.651], ["H", "2i", 0.5388, 0.8497, 0.2139], ["N", "2i", 0.065, 0.7338, 0.0395], ["N", "2i", 0.1356, 0.1251, 0.0546], ["N", "2i", 0.1561, 0.1938, 0.784], ["N", "2i", 0.4294, 0.4269, 0.8238], ["N", "2i", 0.4306, 0.4788, 0.6992], ["S", "2i", 0.0731, 0.6414, 0.2993], ["S", "2i", 0.291, 0.5242, 0.9337]], "relaxed_in": "r²SCAN+rVV10", "starting_structure": "a measured one from the Crystallography Open Database"}, "values": {"r²SCAN_gap_without_the_coupling_eV": 2.07, "r²SCAN_gap_with_the_coupling_eV": 2.07, "valence_top_at": "zone-boundary point k = (0.5, 0.5, 0)", "conduction_bottom_at": "near k = (0.26, 0.52, 0.53)", "valence_spin_splitting_meV": 0, "valence_spin_splitting_coefficient_α_eV_Å": 0, "conduction_spin_splitting_meV": 0, "conduction_spin_splitting_coefficient_α_eV_Å": 0}, "ground_state": {"method": "r²SCAN+rVV10", "program": "dft", "energy_above_hull_meV_per_atom": 253, "magnetic_order": "none"}, "notes_on_the_results": {"notes": ["Without the coupling, neither edge is a threefold level that lies clear of the other bands, so no split-off energy is given.", "The remaining notes are on the crystal's structure and ground state.", "Its volume ends 7% smaller than in the measured structure from which it began. The calculation leaves out thermal and zero-point expansion."]}, "run_times": {"this_property": ["r²SCAN single point, 2 runs (68 atoms): 12 s (18 k-points) and 34 s (60 k-points) on 16 vCPUs (Intel Xeon).", "r²SCAN single point with band energies, 2 runs (68 atoms, 18 k-points): 21 s (bands at 68 k-points) and 26 s (bands at 96 k-points) on 16 vCPUs (AMD EPYC).", "r²SCAN+SOC single point with band energies (68 atoms, 18 k-points, with a search for the band edges over many further k-points): 29 s on 16 vCPUs (AMD EPYC).", "Together these used 33 vCPU-minutes."]}}